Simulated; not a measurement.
{"formula": "ScNi6Ge4", "space_group": "P-6m2", "property": "plasma frequency and Fermi velocity", "method": {"name": "r²SCAN", "program": "The DFT code and BoltzTraP2 26.3.1", "known_error": "In our tests on 28 metals, its plasma frequencies missed the measured ones by 13% in the median and were mostly too high, most of all in the magnets Fe and FeSn, at 1.7 and 2.6 times the measured."}, "notes": ["BoltzTraP2 interpolated the bands from 312 irreducible k-points. The sums over the Fermi surface are at 300 K, without spin–orbit coupling. The plasma frequency is Drude's, unscreened. All electrons are taken to have one mean free path λ, which isn't calculated. Correlations that make electrons heavier are left out."], "structure": {"cell": {"a": 6.747, "c": 3.64}, "sites": [["Sc", "1a", 0, 0, 0], ["Ni", "3j", 0.5365, 0.4635, 0], ["Ni", "3k", 0.2035, 0.7965, 0.5], ["Ge", "1c", "1/3", "2/3", 0], ["Ge", "3k", 0.8125, 0.1875, 0.5]], "relaxed_in": "r²SCAN", "starting_structure": "a calculated one from the Open Quantum Materials Database"}, "values": {"plasma_frequency_eV": 2.83, "rms_fermi_velocity_1e5_m_per_s": 2.66, "resistivity_times_mean_free_path_1e-16_ohm_m2": 20.1, "lowest_plasma_frequency_eV": 2.7, "highest_plasma_frequency_eV": 3.09, "resistivity_times_mean_free_path_along_best_axis_1e-16_ohm_m2": 16.2, "resistivity_times_mean_free_path_along_worst_axis_1e-16_ohm_m2": 22.9}, "ground_state": {"method": "r²SCAN", "program": "dft", "energy_above_hull_meV_per_atom": 0, "magnetic_order": "none"}, "notes_on_the_results": {"notes": ["The plasma frequency is 2.70 eV in the ab plane and 3.09 along c, with a root mean square of 2.83. On their own k-mesh, these sums have 0.56 states per eV and atom at the Fermi level.", "The resistivity times λ is 22.9 × 10⁻¹⁶ Ω m² in the ab plane and 16.2 along c, with a harmonic mean of 20.1."]}, "run_times": {"this_property": ["r²SCAN single point with band energies (11 atoms, 396 k-points, bands at 56 k-points): 40 s on 4 vCPUs (AMD EPYC).", "r²SCAN single point with band energies, 4 runs (11 atoms, 396 k-points): from 16 s (bands at 140 k-points) to 26 s (bands at 320 k-points) on 16 vCPUs (AMD EPYC), summing to 87 s.", "BoltzTraP2, band interpolation and Boltzmann transport, 3 runs (11 atoms, 6 bands): from 5 s (56 irreducible k-points) to 5 s (312 irreducible k-points) on 4 vCPUs (AMD EPYC), summing to 15 s.", "Together these used 27 vCPU-minutes."]}}